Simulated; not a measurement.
{"film": "amorphous In–Ga–Zn oxide (In:Ga:Zn = 4:2:3)", "defect": "one added H", "method": "Plane-wave PAW DFT in VASP 6.6.1, with the potentials In_d, Ga_d_GW, Zn, O and H, at 450 eV, in a periodic amorphous cell of about 72 metal atoms, made self-consistent at the one k-point (¼, ¼, ¼). Each run begins with a rough one in PBEsol, which in a charged cell gives a BRMIX warning, as it starts from neutral atoms. Every run is a single point at a structure that r²SCAN relaxed in our DFT code, in a cell that a learned potential had quenched. A defect's structure is a minimum from a search about one site. It needn't be the lowest there, nor its charge the stable one. The cell has one defect for about 100 O, and a uniform background cancels any charge. Its O are matched to the perfect film's by the least movement, which also names any vacant site, and a distance from the defect is from the nearest of that site and its H. r²SCAN and LAK are meta-GGAs, and HSE06 is a screened hybrid. A quadrupole coupling, as NMR sees it, is C_Q = eQV_zz/h, where V_zz is the largest principal value in size of the electric field gradient at the nucleus, with the atoms at rest and no spin. η is that tensor's asymmetry, from 0 to 1, and near 1 the sign of C_Q means little. Q is 2.85783 for ²H, −25.58 for ¹⁷O, 772 for ¹¹⁵In, 107 for ⁷¹Ga and 122 for ⁶⁷Zn, in mb (Pyykkö, Mol. Phys. 116, 1328, 2018), the last good to 8%. The cores are frozen, so their polarisation is left out. The atoms described are any H, any hydroxyl's O, the nearest metal to any H on metal and, where electrons are trapped, the nearby metal or pair of metals whose spheres gain most s electrons in r²SCAN. Beside an H, those must also match the metals that hold the electrons in our DFT code. If that leaves no O or no metal, the most changed one is added, which is that within 4 Å whose 1s level the defect moves most, up or down. In, Ga and Zn count as bonded to O within 2.65, 2.35 and 2.5 Å, and to H within 2.45, 2.2 and 2.25, and H to O within 1.3.", "film's_making": "The film is modelled by 6 cubic, periodic and stoichiometric cells of 168 atoms, with no surface and no hydrogen of their own. A learned potential cooled each from a melt, at 10 K/ps from 1,900 to 700 K, at no pressure. 2 more of this film's cells were dropped for beginning to crystallise. r²SCAN relaxed the cells to zero pressure, though a cube keeps a shear stress of about 1 GPa, and aged them: it put a vacancy (neutral, and +2) or a proton at each O, or a hydride beside each metal atom, relaxed, undid that and relaxed again, and kept any form that was over 0.04 eV lower with no O–O or metal–metal bond. A wider search can still find lower ones. A sputtered or ALD film isn't made so, and its structure may differ.", "known_errors": "Against PySCF's r²SCAN with all electrons in 11 small molecules, the gradients at In, Ga and Zn were on average 10 to 12% too small with the usual potentials, and 2 to 4% with semicore ones, which free the next s and p shells. With either they were about 4% too small at O, and 3% too large at H. In four cells of amorphous InGaZnO₄, semicore potentials raised In's by 10%, Ga's by 9% and Zn's by 4%. No value here is corrected for that. In five defects' cells with the usual potentials, a cutoff of 600 eV or four k-points moved an element's in r²SCAN by under 1% on average. No larger cell was tried, and no second code has repeated a film.", "lab_check": "Against seven measured couplings of Zn, Ga and O in crystalline oxides and hydroxides, r²SCAN's median miss was 20%, which misses our bar of 15%, LAK's 20% and HSE06's 18%. r²SCAN's were 20 to 26% too small at three Ga, 43% at the one Zn, and up to 17% too large at three O. With semicore potentials, which we tried afterwards, its median miss was 18%. We found none at In or H, or in a film.", "series": "Quadrupole couplings: added H atoms in amorphous In–Ga–Zn oxide (In:Ga:Zn = 4:2:3)", "cell": {"name": "cell 4, site 166", "atoms_with_no_defect": "In32 Ga16 Zn24 O96", "side_Å": 12.96, "film's_density_g/cm³": 6.04}, "charge": "−1", "hydrogen_is": "a hydroxyl", "atoms_within_4_Å_of_the_defect_or_described_below,_by_their_numbers_in_this_cell,_xyz_in_Å": "H 168: 0.00 0.00 0.00; O 150: -0.22 -1.02 0.03; O 78: 0.59 1.30 0.25; Ga 40: -0.55 -1.05 1.84; Zn 55: 1.10 0.57 -1.84; Ga 45: 2.18 0.46 1.11; Zn 68: -1.10 -1.79 -1.50; O 123: 2.55 -0.11 -0.65; O 94: 1.08 -0.50 2.47; O 134: -2.03 0.03 1.87; O 166: -0.64 1.19 -2.53; O 101: 0.64 -1.59 -2.41; In 9: -0.62 2.93 0.75; In 30: 2.46 -2.03 -1.18; O 72: -2.82 -2.04 -0.52; Ga 47: -3.43 -0.64 0.79; Zn 62: 2.18 2.83 -0.63; O 107: -0.66 -2.82 2.22; O 79: -2.54 2.63 0.00; In 16: -2.57 1.91 -1.91; O 125: 2.94 2.18 1.08; O 91: -0.84 2.63 2.79; O 90: 0.43 3.79 -0.94; O 95: -3.76 0.36 -1.07; O 74: 1.97 2.21 -2.59; In 19: -0.37 -4.14 0.63", "about_this_form": ["Its H is bonded as at charge +1, and metals nearby trap the two further electrons. Except in Ga-rich films with no In, such forms nearly always lie over their site's form at +1 in HSE06, even with the Fermi level at the conduction edge.", "The film doesn't go back once this defect is undone, so its changes include a lasting rearrangement."], "nuclei": [{"nucleus": "²H of atom 168", "is": "a hydroxyl's H", "neighbours_(and_how_many_O_each_metal_has)": "nearest O at 1.039 and 1.45 Å; its O has Ga at 1.84 Å (4 O), Zn at 1.93 Å (4 O)", "C_Q_MHz": {"r²SCAN": 0.117, "LAK": 0.111, "HSE06": 0.117}, "η": {"r²SCAN": 0.2, "LAK": 0.21, "HSE06": 0.2}}, {"nucleus": "¹⁷O of atom 150", "is": "a hydroxyl's O", "neighbours_(and_how_many_O_each_metal_has)": "Ga at 1.84 Å (4 O), Zn at 1.93 Å (4 O); H at 1.039 Å", "from_the_defect_Å": 1.04, "in_the_perfect_film": "Zn at 1.89 Å (4 O), Zn at 2.02 Å (4 O), In at 2.04 Å (5 O), Zn at 2.14 Å (4 O)", "moved_from_there_Å": 3.19, "in_the_perfect_film_in_r²SCAN": {"C_Q_MHz": -1.96, "η": 0.1}, "C_Q_MHz": {"r²SCAN": 4.89, "LAK": 4.78, "HSE06": 5.02}, "η": {"r²SCAN": 0.51, "LAK": 0.65, "HSE06": 0.47}}, {"nucleus": "¹¹⁵In of atom 19", "is": "a metal with a share of the trapped electrons", "neighbours": "O at 2.09, 2.16 and 2.33 Å; nearest metal Zn at 2.63 Å", "from_the_defect_Å": 4.2, "in_the_perfect_film": "O at 2.04, 2.04, 2.06, 2.25 and 2.40 Å; nearest metal Zn at 3.04 Å", "moved_from_there_Å": 0.41, "s_electrons_gained_in_r²SCAN": 0.16, "in_the_perfect_film_in_r²SCAN": {"C_Q_MHz": 266, "η": 0.56}, "C_Q_MHz": {"r²SCAN": -418, "LAK": -428, "HSE06": -441}, "η": {"r²SCAN": 0.47, "LAK": 0.45, "HSE06": 0.46}}], "other_atoms_within_4_Å": {"columns": "the atom (and its neighbours), its distance from the defect in Å, C_Q in MHz in the perfect film in r²SCAN, the same here in r²SCAN, LAK and HSE06, and η here in r²SCAN", "rows": ["O 78 (InGaZn2, was InGaZn) 1.45 4.75 -2.62 -2.39 -2.80 0.69", "Ga 40 (4 O) 2.19 39.8 12.5 12.6 13.0 0.69", "Zn 55 (5 O) 2.22 -24.1 26.4 27.1 26.8 0.85", "Ga 45 (5 O, was 4 O) 2.49 10.2 -7.7 -7.7 -8.0 0.82", "Zn 68 (4 O) 2.58 35.4 46.6 47.4 46.7 0.05", "O 123 (InGaZn) 2.64 4.44 4.45 4.12 4.60 0.50", "O 94 (InGa2) 2.75 4.38 4.37 3.97 4.60 0.28", "O 134 (InGa2) 2.76 6.50 6.03 5.68 6.24 0.10", "O 166 (In2GaZn) 2.87 1.94 2.12 1.97 2.24 0.12", "O 101 (In2Zn2) 2.95 -2.54 -2.51 -2.36 -2.66 0.62", "In 9 (5 O) 3.09 -211 226 223 236 0.22", "In 30 (5 O) 3.40 237 -295 -292 -312 0.77", "O 72 (In2GaZn) 3.52 3.25 2.59 2.48 2.60 0.69", "Ga 47 (5 O) 3.57 9.6 -11.3 -11.4 -11.8 0.51", "Zn 62 (5 O, was 4 O) 3.63 28.6 24.1 24.6 24.2 0.50", "O 107 (In2Ga) 3.65 3.20 3.57 3.31 3.79 0.55", "O 79 (In3) 3.66 5.25 5.21 4.87 5.43 0.34", "In 16 (5 O) 3.73 347 334 329 352 0.74", "O 125 (Ga2Zn) 3.81 4.85 4.67 4.28 4.83 0.60", "O 91 (In3) 3.92 5.24 5.32 4.86 5.61 0.12", "O 90 (In2Zn2) 3.93 -2.88 2.77 2.64 2.90 0.83", "O 95 (In2GaZn) 3.93 -1.66 -1.79 -1.71 -1.87 0.48", "O 74 (InZn3) 3.93 2.26 2.51 2.26 2.64 0.81"]}, "run_times": ["r²SCAN ground state, with core levels and field gradients, in VASP, 2 runs (168 to 169 atoms): 431 to 899 s each on 16 vCPUs (AMD EPYC, Intel Xeon).", "LAK ground state, with core levels and field gradients, in VASP (169 atoms): 664 s on 16 vCPUs (AMD EPYC).", "HSE06 ground state, with core levels and field gradients, in VASP (169 atoms): 3,360 s on 16 vCPUs (Intel Xeon)."]}